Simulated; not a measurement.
{"formula": "PuRuSi", "space_group": "Pnma", "property": "plasma frequency and Fermi velocity", "method": {"name": "r²SCAN", "program": "The DFT code and BoltzTraP2 26.3.1", "known_error": "In our tests on 28 metals, its plasma frequencies missed the measured ones by 13% in the median and were mostly too high, most of all in the magnets Fe and FeSn, at 1.7 and 2.6 times the measured."}, "notes": ["BoltzTraP2 interpolated the bands from 2758 irreducible k-points. The sums over the Fermi surface are at 300 K, without spin–orbit coupling, averaged over magnetic domains. The plasma frequency is Drude's, unscreened. All electrons are taken to have one mean free path λ, which isn't calculated. Correlations that make electrons heavier are left out.", "In reality an actinide's 5f bands are much changed by spin–orbit coupling and by correlation, which are left out, so these figures are only a rough guide wherever those bands reach the Fermi level.", "These are the figures of the magnetic order that is given, and can change much with that order.", "The remaining notes are on the crystal's structure and ground state.", "A partly filled 5f shell has several states in r²SCAN, and a calculation can end in one that is up to 0.1 eV per atom above the lowest, with another gap and another ranking of the magnetic orders. In our tests, r²SCAN's volumes for metals with moments on plutonium ran from 6% too small to 10% too large.", "The ground state's moments on plutonium are the spins alone, without the orbital moments that spin–orbit coupling brings. The real moments on plutonium, and their order, may be quite different, and in many such metals they vanish.", "DFT can miss strong correlation in the 5f bands of plutonium, so the real states at the Fermi level may be quite different.", "r²SCAN can give a metal moments that are too large, or that the real one lacks, and can choose the wrong order."], "caution": "The crystal's structure or ground state is in some doubt; see the notes after the results.", "values": {"plasma_frequency_eV": 1.1, "rms_fermi_velocity_1e5_m_per_s": 1.21, "resistivity_times_mean_free_path_1e-16_ohm_m2": 53.2, "lowest_plasma_frequency_eV": 0.82, "highest_plasma_frequency_eV": 1.42, "resistivity_times_mean_free_path_along_best_axis_1e-16_ohm_m2": 33.5, "resistivity_times_mean_free_path_along_worst_axis_1e-16_ohm_m2": 95.3}, "structure": {"cell": {"a": 7.298, "b": 4.356, "c": 6.709}, "sites": [["Pu", "4c", 0.0174, 0.25, 0.1713], ["Ru", "4c", 0.3605, 0.25, 0.9309], ["Si", "4c", 0.1933, 0.25, 0.6107]], "relaxed_in": "r²SCAN", "starting_structure": "a calculated one from the Open Quantum Materials Database"}, "ground_state": {"method": "r²SCAN", "program": "dft", "energy_above_hull_meV_per_atom": 0, "magnetic_order": "antiferromagnetic"}, "notes_on_the_results": {"notes": ["The plasma frequency is 1.42 eV along c, 0.99 along a and 0.82 along b, with a root mean square of 1.10. On their own k-mesh, these sums have 0.56 states per eV and atom at the Fermi level.", "The resistivity times λ is 33.5 × 10⁻¹⁶ Ω m² along c, 62.2 along a and 95.3 along b, with a harmonic mean of 53.2.", "The remaining notes are on the crystal's structure and ground state.", "Learned potentials relaxed some other structures of this formula and put them higher, and DFT didn't calculate them, so one may still be lower."]}, "run_times": {"this_property": ["r²SCAN single point with band energies, 27 runs (24 atoms, 240 k-points, spin-polarised): from 3.4 min (bands at 160 k-points) to 8.4 min (bands at 251 k-points) on 32 vCPUs, summing to 2.0 h.", "BoltzTraP2, band interpolation and Boltzmann transport, 5 runs (24 atoms): from 5 s (34 bands, 63 irreducible k-points) to 53 s (36 bands, 2,758 irreducible k-points) on 4 vCPUs (AMD EPYC), summing to 80 s.", "Together these used 65 vCPU-hours."]}}